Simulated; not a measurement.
{"capacitor": "A film of wurtzite Al₀.₆₇Sc₀.₃₃N (0001), 8 cation planes thick, at −1% strain, between Mo(110) electrodes", "model": "It's a periodic stack at 0 K, which starts as one domain with abrupt, coherent interfaces, though the search may move their outermost anions. One slab of the electrode joins the film's top to the next image's bottom, which shorts the capacitor. The cell's area is 81.3 Å², each plane has 9 of the film's cations, and the electrodes are strained onto it. The alloy is one ordered arrangement, with the same composition in every layer, and its rarer cations in zigzag chains of neighbours across the film, so its gap can differ from a random alloy's. The strain is biaxial, and counted from the stress-free polar bulk. Below, the bulk is a crystal that is held at the film's lattice in the plane, and relaxed across it. Unless a change is named, the film starts stoichiometric, in whole bilayers. Polarisation is counted from the flat, layered form's, so it points to the metal-polar face.", "method": "Plane-wave PAW DFT in VASP 6.6.1 at 520 eV, with 3 irreducible k-points, Gaussian smearing of 0.15 eV and no spin. For each face the learned potential PET-MAD proposed structures, from a basin-hopping search of the registry and the outermost atoms' places, at one orientation of the electrode. Where it found several low ones, they were ranked by three DFT steps each, in a film of 6 cation planes whose middle was held as in the bulk. The whole stack's atoms and its third cell vector were then relaxed in r²SCAN+rVV10, with PET-MAD proposing the steps. Every other method is a single point on that structure. A barrier is the distance from the Fermi level to the film's band edge, extrapolated to its outermost cations along the straight line of the electrostatic potential at its middle's atoms, whose slope is the field. In a polar (001) fluorite that line is fitted with a tail from each face, which falls to 31% a plane, so its field is the one that the middle would have without the faces' distortions. r²SCAN+rVV10's edges are those of a crystal that repeats the film's middle, on a Γ-centred mesh and without spin–orbit coupling. Each other method's edges are those, moved by its difference from r²SCAN+rVV10 in the bulk. r²SCAN+rVV10, PBEsol, LDA and RPBE, whose gaps are too small, are each self-consistent in the whole stack, as is TASK, whose gap is wider. The values with HSE06's edges keep r²SCAN+rVV10's potential and Fermi level in the stack. The polarisation is the Berry phase of the crystal that repeats the middle, and the displacement field adds the electrons' response to the film's field, by PBEsol's optical permittivity. A layer's offset is null where it lacks a fifth or more of the bulk's anions. A contact is a pair within 1.2 times the sum of its covalent radii, and isn't a bond where anions lie between two metals.", "known_errors": "These ideal interfaces miss our marks against measured ones, which are rough, oxidised and full of defects. Our 52 barriers with HSE06's edges are a mean of 0.6 eV (28%) off, counting three that we couldn't calculate as wholly wrong, and their changes between electrodes 0.47 eV (94%), with 71% of signs right. In GaN the Fermi level always came out too near the valence band, by up to 1.2 eV. In our own tests, HSE06 in the whole stack differed from its edges alone by a mean of 0.15 eV, and by up to 0.7 (25%). An electrode twice as thick moved two stacks' barriers by up to 0.07 eV (3%), and Quantum ESPRESSO matched VASP's PBEsol barriers to a mean of 0.01 eV (under 1%). The barriers' changes on switching also miss our mark. Eight are a mean of 0.7 eV (130%) from measured ones, which is worse than guessing no change. SrRuO₃'s screening length on BaTiO₃ is 2.1 and 3.4 times two measured ones. An electrode twice as thick moved two stacks' changes by 0.05 eV (14 and 10%). Faces of nearly the same energy can have very different barriers, and the search can miss a lower one. Between HfO₂, Hf₀.₅Zr₀.₅O₂ and ZrO₂ on one electrode, beyond the usual shift between those films, 30% of the barriers differed by over 0.25 eV (14% of their mean), and the worst by 2.5 eV, which can reverse the change on switching. So such a difference may come from the face that was found, and not from the film or electrode.", "numerical_checks": "The relaxation took 6 DFT points, and left a largest force of 0.022 eV/Å. A single point with spin ended with no moment over 0.05 µB. A finer k-mesh moves PBEsol's barriers by up to 0.013 eV (0.4% of its gap), and the voltage across the film from -0.085 to -0.073 V (by 14%).", "doubts": ["The electrode is strained by up to 5.3%."], "the_film's_bulk": {"lattice": "held at the film's in the plane", "atoms_in_its_cell": 12, "that_cell's_r²SCAN+rVV10_edges_A": [5.58, 5.6, 5.016], "angles_deg": [90.0, 90.0, 119.9], "gaps_eV": {"r²SCAN+rVV10": 3.41, "PBEsol": 2.92, "LDA": 2.87, "RPBE": 3.07, "TASK": 4.07, "HSE06": 4.38}, "the_polar_phase's_r²SCAN+rVV10_polarisation_across_the_film_uC_per_cm2": 113.1, "its_PBEsol_optical_permittivity": 5.65}, "the_electrodes": {"crystal": "bcc Mo", "face": "Mo(110)", "r²SCAN+rVV10_bulk_a_b_c_A": [3.14, 3.14, 3.14], "principal_strains_to_fit_the_film_percent": [2.6, -5.3], "atomic_planes": 5, "atoms_in_its_first_plane": {"Mo": 12}}, "on_switching": {"about": "The downward state is the upward one inverted. Each polarity has its own lowest interfaces, so these include any change in their bonding or registry, which a real electrode may not follow. The effective screening length is ε₀ times the barrier's change over the displacement field's, and is negative where that bonding outweighs the imperfect screening.", "either_electrode": {"electron_barrier_with_the_polarisation_pointing_away_less_towards_it_eV": {"r²SCAN+rVV10": 0.1, "PBEsol": 0.09, "LDA": 0.1, "RPBE": 0.08, "TASK": 0.13, "the_methods_agree_in_sign": "yes", "PBEsol_on_a_finer_k-mesh": 0.07}, "r²SCAN+rVV10_effective_screening_length_A": 0.004}}, "polarised_upwards": {"outcome": "It stays polar, with 99% of the bulk's polarisation across its middle.", "between_the_outermost_cation_planes_A": 17.69, "barriers_at_the_bottom_and_top_eV": {"HSE06's edges on r²SCAN+rVV10's line-up": {"for_electrons": [1.36, 1.25], "for_holes": [2.94, 3.04]}, "r²SCAN+rVV10": {"for_electrons": [1.02, 0.92], "for_holes": [2.31, 2.41]}, "PBEsol": {"for_electrons": [0.79, 0.7], "for_holes": [2.04, 2.13]}, "LDA": {"for_electrons": [0.76, 0.65], "for_holes": [2.02, 2.13]}, "RPBE": {"for_electrons": [0.88, 0.8], "for_holes": [2.1, 2.18]}, "TASK": {"for_electrons": [1.35, 1.22], "for_holes": [2.63, 2.76]}, "PBEsol_on_a_finer_k-mesh": {"for_electrons": [0.79, 0.72], "for_holes": [2.04, 2.11]}}, "upward_field_in_the_film_MV_per_cm": {"r²SCAN+rVV10": -0.6, "PBEsol": -0.5, "LDA": -0.6, "RPBE": -0.4, "TASK": -0.7}, "r²SCAN+rVV10_in_the_middle": {"upward_polarisation_of_its_structure_at_no_field_uC_per_cm2": 111.5, "upward_displacement_field_uC_per_cm2": 111.2, "strain_across_the_film_percent": -0.2}, "r²SCAN+rVV10_cation_planes_from_the_bottom": {"height_A": [0.0, 2.49, 4.99, 7.51, 10.01, 12.5, 14.98, 17.69], "cations'_offset_above_their_layer's_anions_A": [0.55, 0.52, 0.53, 0.53, 0.52, 0.52, 0.51, 0.53], "that_offset_in_the_bulk_A": [0.54, 0.54, 0.54, 0.54, 0.54, 0.54, 0.54, 0.54], "states_at_the_Fermi_level_per_eV_and_cation": [0.041, 0.0045, 0.00055, 9.6e-05, 0.00021, 0.00097, 0.01, 0.055], "cations'_mean_Bader_charge_e": [2.19, 2.23, 2.23, 2.22, 2.22, 2.22, 2.22, 2.0]}, "r²SCAN+rVV10_interfaces": {"bottom": {"outermost_cations_to_the_electrode's_first_plane_A": 2.59, "that_plane's_buckling_A": 0.32, "outermost_non-metals'_heights_beyond_those_cations_A": {"N": [0.21, 0.22, 0.23, 0.44, 0.68, 0.71, 0.72, 0.82, 0.9]}, "contacts_from_the_film_to_the_electrode": [{"pair": "N–Mo", "per_nm2": 19.7, "shortest_and_mean_A": [2.08, 2.34]}, {"pair": "Al–Mo", "per_nm2": 16.0, "shortest_and_mean_A": [2.63, 3.0]}, {"pair": "Sc–Mo", "per_nm2": 14.8, "shortest_and_mean_A": [2.79, 3.27]}], "Bader_charge_of_the_electrode's_nearer_half_e_per_nm2": 3.41, "outermost_non-metals'_mean_Bader_charges_e": {"N": -2.02}, "search": "PET-MAD relaxed 192 structures, and DFT tried 3. In J/m² over the chosen one they had 0.00, 0.00, 0.28 in r²SCAN+rVV10, roughly, and -0.11, 0.00, 0.11 on PET-MAD."}, "top": {"outermost_cations_to_the_electrode's_first_plane_A": 2.55, "that_plane's_buckling_A": 0.28, "outermost_non-metals'_heights_beyond_those_cations_A": {"N": [-0.76, -0.75, -0.74, -0.74, -0.67, -0.65, -0.62, -0.56, 0.77]}, "contacts_from_the_film_to_the_electrode": [{"pair": "N–Mo", "per_nm2": 3.7, "shortest_and_mean_A": [2.3, 2.4]}, {"pair": "Al–Mo", "per_nm2": 19.7, "shortest_and_mean_A": [2.6, 2.99]}, {"pair": "Sc–Mo", "per_nm2": 17.2, "shortest_and_mean_A": [2.72, 3.4]}], "the_film_is_reconstructed_here": "Its last bilayer has flipped over, with N outside its cations, and its atoms under the outermost cations lie up to 0.7 Å from the bulk's sites.", "Bader_charge_of_the_electrode's_nearer_half_e_per_nm2": -3.01, "outermost_non-metals'_mean_Bader_charges_e": {"N": -2.19}, "search": "PET-MAD relaxed 192 structures, and DFT tried 4. In J/m² over the chosen one they had 0.01, 0.00, 0.02, 0.28 in r²SCAN+rVV10, roughly, and -0.17, 0.00, 0.01, 0.06 on PET-MAD."}}, "r²SCAN+rVV10_structure": {"formula": "Sc24N72Al48Mo60", "cell_A": [[5.58, 0.0, 0.0], [-2.79, 14.568, 0.0], [-0.941, -2.176, 31.761]], "only_these_atoms_are_printed": "those from 0.7 Å inside the outermost cations' planes to 3.7 Å outside", "atoms_x_y_z_A": "Mo -0.02 9.37 -2.77; Mo 1.93 14.18 -2.74; Mo 1.14 4.44 -2.68; Mo 4.01 4.66 -2.66; Mo -0.97 7.03 -2.65; Mo -1.85 11.94 -2.55; Mo 0.06 2.08 -2.55; Mo 2.99 2.22 -2.53; Mo -0.83 14.45 -2.53; Mo 1.87 6.90 -2.51; Mo 0.74 11.87 -2.50; Mo 2.52 9.50 -2.45; N 1.57 3.02 -0.90; N 1.94 12.85 -0.82; N 4.40 1.95 -0.72; N -0.84 8.08 -0.71; N -0.79 11.55 -0.68; N 1.88 6.73 -0.44; N -0.85 5.02 -0.23; N 2.02 0.01 -0.22; N 2.26 9.78 -0.21; Sc 5.54 0.16 -0.09; Sc 2.68 4.88 -0.06; Al -0.11 3.34 -0.03; Sc 0.18 9.80 -0.02; Al 0.16 13.00 0.00; Al 3.01 11.46 0.03; Al 2.71 1.71 0.04; Al 0.09 6.63 0.05; Al 3.01 8.11 0.08; N 2.92 1.86 17.02; N 2.80 4.96 17.04; N 5.49 0.09 17.07; N -0.05 9.77 17.13; Al 1.95 13.00 17.61; Sc 1.97 0.05 17.62; Sc -0.74 4.94 17.62; Al 4.71 1.73 17.62; Al 1.92 3.35 17.68; Al -0.81 11.44 17.69; Sc 1.99 9.91 17.75; Al 1.89 6.37 17.83; Al -0.62 8.14 17.84; N 3.05 7.97 18.46; Mo 1.94 14.56 20.13; Mo 0.95 12.16 20.18; Mo 2.84 2.33 20.19; Mo 0.09 2.46 20.20; Mo -1.90 12.10 20.22; Mo -1.03 7.25 20.24; Mo 0.97 4.88 20.26; Mo 0.04 9.76 20.26; Mo 1.80 7.27 20.26; Mo 2.87 9.62 20.30; Mo 3.68 4.81 20.34; Mo -0.90 14.51 20.41"}}, "run_times": ["r²SCAN+rVV10 relaxation of the film's bulk crystal in VASP, 2 runs (12 atoms): 1,375 to 1,844 s each on 32 vCPUs (AMD EPYC).", "r²SCAN+rVV10, PBEsol, LDA, RPBE, TASK band edges of the film's bulk crystal in VASP (12 atoms): 100 s on 32 vCPUs (AMD EPYC).", "HSE06 band edges of the film's bulk crystal in VASP (12 atoms): 1,048 s on 32 vCPUs (AMD EPYC).", "r²SCAN+rVV10 Berry phases and PBEsol optical permittivity of the film's bulk crystal in VASP (12 atoms): 704 s on 32 vCPUs (AMD EPYC).", "r²SCAN+rVV10 relaxation of an electrode's bulk crystal in VASP (2 atoms): 164 s on 16 vCPUs (AMD EPYC).", "search for an interface's structure with the learned potential PET-MAD, 2 runs (132 atoms): 478 to 691 s each on 32 vCPUs (AMD EPYC).", "first relaxation of a capacitor with the learned potential PET-MAD, 7 runs (168 to 204 atoms): 17 to 49 s each on 8 vCPUs (AMD EPYC).", "r²SCAN+rVV10 relaxation of a capacitor in VASP, with steps from PET-MAD, 7 runs (168 to 204 atoms): 2,594 to 6,403 s each on 32 vCPUs (AMD EPYC, Intel Xeon).", "r²SCAN+rVV10 single point of a capacitor in VASP, with Bader charges by critic2 (204 atoms): 2,437 s on 32 vCPUs (AMD EPYC).", "PBEsol, LDA, RPBE single points of a capacitor in VASP (204 atoms): 2,026 s on 32 vCPUs (Intel Xeon).", "PBEsol single point of a capacitor in VASP (204 atoms): 1,647 s on 32 vCPUs (AMD EPYC).", "r²SCAN+rVV10 single point of a capacitor with spin in VASP (204 atoms): 4,239 s on 32 vCPUs (Intel Xeon).", "TASK single point of a capacitor in VASP (204 atoms): 2,130 s on 32 vCPUs (AMD EPYC).", "r²SCAN+rVV10 band edges and Berry phase of a crystal that repeats the film's middle in VASP (12 atoms): 63 s on 32 vCPUs (Intel Xeon)."]}